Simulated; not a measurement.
{"title": "the dangling bond of (*C)₃Si• taking F from F₂, on 4H-SiC(0001), with one H on each top Si atom", "sort": "a dangling bond's halogenation", "process": "chemical etching, by neutral molecules or atoms in a vacuum, with no ions, light or solvent", "equation": "(*C)₃Si• + F₂(g) → (*C)₃SiF + F(g)", "notation": "A star marks an atom that is bound to the rest of the solid, a dot a dangling bond, and (g) one molecule or atom in the gas.", "surface": "4H-SiC(0001), with one H on each top Si atom. On the reacting Si atom, H was taken off, which leaves a dangling bond.", "molecules": ["F₂, fluorine"], "series": [{"series": "A dangling bond takes a halogen from a molecule (the surface: 4H-SiC(0001), with one H on each top Si atom; the site: 1; the atom's end groups: none; the atom's bonds to the solid: 3)", "what_changes": "the etchant", "here": "F₂"}, {"series": "A dangling bond takes a halogen from a molecule (the etchant: F₂; the atom's end groups: none; the atom's bonds to the solid: 3)", "what_changes": "the surface and its site", "here": "4H-SiC(0001), with one H on each top Si atom; site 1; (*C)₃Si"}], "method": {"slab": "The slab was cut from the bulk crystal, with 4 bilayers and an H-capped back. The lowest bilayer and its H are held. For this record DFT relaxed all but the 36 held atoms of the slab's 119 (Si₄₈C₄₈H₂₃), in a periodic cell of 10.65 by 10.65 Å at 120° (0.98 nm²) that is 27.5 Å high. The cell's sides and the held atoms' places were set beforehand, with our DFT code, another plane-wave PAW code.", "dft": "Plane-wave PAW DFT in VASP 6.6.1, with a cutoff of 500 eV, the Γ point alone, Gaussian smearing of 0.01 eV and a dipole correction. Each gas is one molecule in a box, at the same cutoff. The PAW datasets are VASP's C_GW_new, F_GW_new, H_GW and Si, whose projectors are applied in real space on slabs. Structures were converged on r²SCAN+rVV10's own forces, to 0.03 eV/Å unless a doubt says otherwise, by our optimiser, in which a learned potential only chooses the next point. Each energy is then a single point from a fresh start, with its total moment held at a whole number. Where a closed shell on a slab had orbitals that polarise easily, or a narrow gap, a start with opposed moments was tried too, and a triplet if that won, if the gap was narrow or, in r²SCAN+rVV10, if one atom had filled and empty levels close together. A molecule with a small gap was tried at other total moments. Other methods began from r²SCAN+rVV10's moments, and on a slab kept an open shell's total. The lowest state is given, and that search can miss a lower one. The values in HSE06-D3(BJ), rev-vdW-DF2 and RPBE are such single points on r²SCAN+rVV10's structures, and not those methods' own minima or saddles. RPBE has no dispersion term, so can put a state that dispersion binds, as it does a large adsorbed molecule, far too high. Short launches in RPBE start each run, seed its spins, and print the charges of r²SCAN+rVV10's orbitals, which they then hold still. Their energies and forces, of which VASP can warn, aren't used. HSE06's exact exchange is on VASP's coarser grid (PRECFOCK = Fast), which by an estimate puts about 1% of such cases off by 0.02 to 0.05 eV, or over 10% of a small value.", "search": "Paths were searched with the potential PET-MAD (PET-MAD-S 1.6, learned from r²SCAN without spin), with D3(BJ) added. From 1 choice of reacting atoms it relaxed 112 poses with the bonds half made, tried to climb from 16 of them to saddles, and drove the bonds from 10 other starts, and found 26 paths, repeats included. One of the lowest paths was then tried in DFT. A lower path, or another reaction altogether, may exist. Any barrier between the gas and the path's start wasn't searched for in DFT. Beside those counts, a second search from 40 new starts, with another learned potential, offered DFT no further path. The lowest product was also sought by a second search, from new starts.", "zero_point_terms": "They are harmonic, from the vibrations of 6 atoms at and around the reacting bonds, with all the others held. DFT's are from central differences of 0.03 Å, which soften the turning of an X–H, so that a free H₂'s or HF's reads up to about 200i cm⁻¹. "}, "known_errors": ["For five abstractions of H from silanes and germane by H or Br atoms in the gas, whose measured activation energies are 0.03 to 0.22 eV, r²SCAN+rVV10 and HSE06-D3(BJ) gave no barrier, and CCSD(T) on r²SCAN+rVV10's paths was 67% too low, so all missed our mark. These checks, and any counts of repeated searches, are from calculations in our DFT code, another code. The quickest 26 of 28 steps that were searched afresh in both codes had the same sort of outcome, though in one a search found only a part of the path. Their r²SCAN+rVV10 barriers and other energies differed by a mean 0.018 eV (under 2%), and by at most 0.05 eV but for two reaction energies (0.13 and 0.28 eV), whose searches probably found different products. The other 2 weren't compared.", "In a random 44 steps with a whole barrier, a harder search from another seed moved that by a mean 0.04 eV (3%), and lowered no highest saddle by over 0.05 eV, but in two it found only a barrier 0.3 or 0.5 eV (5 or 48%) higher. Of eight with a partial or stray path, it lowered one by 1.05 eV (75% of those barriers' mean). Of 11 with no barrier, it gave a saddle in one. ", "Energies are electronic ones, extrapolated to no smearing, with no zero-point, thermal or entropy terms and no spin–orbit coupling. They hold for this slab and coverage, and the slab's size wasn't varied for this case."], "doubts": ["Semilocal DFT spreads an unpaired electron too widely, which usually lowers a radical's barriers, and can remove them.", "Some of these results are doubtful; see the notes after them."], "reacting_bonds": {"mechanism_searched": "The reacting Si atom takes F from the molecule, whose rest leaves as a radical.", "site_and_mechanism": "directly", "bonds_to_form": ["Si85–F120"], "bonds_to_break": ["F120–F121"]}, "outcome": "No barrier was found along this path. DFT followed it downhill to the reacted state. It starts 0.24 eV below the reactants apart, with the gas's nearest atom 3.4 Å from one of the surface's. The step's largest rise is from the path's end to the products apart.", "values": [{"quantity": "barrier from the path's start to its end", "definition": "No saddle was found, in r²SCAN+rVV10. The other methods didn't test that.", "eV": {"r²SCAN+rVV10": 0.0}}, {"quantity": "largest rise, with further reactions", "definition": "Each method's own largest rise from one state to a later one, between the reactants and the products, among the states that it calculated. In r²SCAN+rVV10 it's from the path's end to the products apart. It isn't that of the equation as written, since other bonds have changed too (in the path's end, H114–F121 formed, and Si91–H114 parted).", "eV": {"r²SCAN+rVV10": 2.23, "HSE06-D3(BJ)": 2.13, "rev-vdW-DF2": 2.47, "RPBE": 2.26}}, {"quantity": "reaction energy", "definition": "The energy of the products apart less that of the reactants apart. It's negative where the step releases energy. The surface after was relaxed from this path's end, and may not be in its lowest form.", "eV": {"r²SCAN+rVV10": -4.99, "HSE06-D3(BJ)": -5.04, "rev-vdW-DF2": -4.41, "RPBE": -4.3}}, {"quantity": "reaction energy before anything leaves, with further reactions", "definition": "The energy of the path's end less that of the reactants apart. It isn't that of the equation as written, since other bonds have changed too (in the path's end, H114–F121 formed, and Si91–H114 parted).", "eV": {"r²SCAN+rVV10": -7.22, "HSE06-D3(BJ)": -7.17, "rev-vdW-DF2": -6.87, "RPBE": -6.56}}, {"quantity": "desorption energy of what leaves, with further reactions", "definition": "The energy of the products apart less that of the path's end. It includes the surface's relaxation afterwards, and no barrier to it was searched for. It isn't that of the equation as written, since other bonds have changed too (in the path's end, H114–F121 formed, and Si91–H114 parted).", "eV": {"r²SCAN+rVV10": 2.23, "HSE06-D3(BJ)": 2.13, "rev-vdW-DF2": 2.47, "RPBE": 2.26}}], "notes": ["A separate search over sites and conformers found no product of this equation alone that lies more than 0.05 eV below this path's."], "states": {"about": "All of these are r²SCAN+rVV10's, unless a key names another method. An atom's number is its place in the cell, and a bonded neighbour is any atom within about 1.3 times the sum of the covalent radii, which at a saddle can be a mere contact. Energies count from the surface before the step, with any arriving gas far away. An atom's moment is that within its Voronoi cell. A slab's gap and edges are those of the whole thin slab at its k-points, surface states and underside included, so they aren't the material's own. Where a molecule has no bound empty level, its LUMO is a state of its box. The dipole is the whole cell's, and is positive where its positive end is on top. Bader's charges are from VASP's smooth valence density, in basins that critic2 found, and in tests lay up to 0.23 e from those of our DFT code (about 6% of Si's, and 10% of H's). ", "in_order": [{"state": "the surface before the step", "is": "a minimum", "bonded_neighbours_Å": {"Si85": "C82 1.88, C73 1.88, C83 1.88"}, "bader_charges_e": {"Si85": 2.06}, "moments_muB": {"cell": 1.0, "Si85": 0.64}, "gap_eV": {"r²SCAN+rVV10": 1.74, "HSE06-D3(BJ)": 2.21}, "band_edges_from_the_vacuum_eV": {"r²SCAN+rVV10": {"highest_filled": -5.37, "lowest_empty": -3.63}, "HSE06-D3(BJ)": {"highest_filled": -5.63, "lowest_empty": -3.42}}, "dipole_e_Å": -1.04}, {"state": "the arriving gas", "is": "a molecule of F₂", "lengths_Å": {"F120–F121": 1.4}, "bonded_neighbours_Å": {"F120": "F121 1.40", "F121": "F120 1.40"}, "bader_charges_e": {"F120": 0.0, "F121": 0.0}, "homo_lumo_gap_eV": {"r²SCAN+rVV10": 4.66, "HSE06-D3(BJ)": 7.13}}, {"state": "the path's start", "is": "no minimum, but the point from which DFT's free relaxation began, as the potential's search placed it", "energy_eV": -0.24, "lengths_Å": {"Si85–F120": 3.42, "F120–F121": 2.15}}, {"state": "the path's end", "is": "a minimum", "energy_eV": -7.22, "lengths_Å": {"Si85–F120": 1.6, "F120–F121": 4.99}, "bonded_neighbours_Å": {"Si85": "F120 1.60, C83 1.86, C82 1.86, C73 1.86", "F120": "Si85 1.60", "F121": "H114 0.94"}, "bader_charges_e": {"Si85": 2.92, "F120": -0.86, "F121": -0.78}, "moments_muB": {"cell": 1.0, "Si91": 0.45, "H114": 0.21}, "gap_eV": {"r²SCAN+rVV10": 1.8, "HSE06-D3(BJ)": 2.26}, "dipole_e_Å": -1.5, "other_bonds_since_the_reactants": "H114–F121 formed, and Si91–H114 parted"}, {"state": "the surface after the step", "is": "a minimum", "lengths_Å": {"Si85–F120": 1.61}, "bonded_neighbours_Å": {"Si85": "F120 1.61, C83 1.86, C82 1.86, C73 1.86", "F120": "Si85 1.61"}, "bader_charges_e": {"Si85": 2.92, "F120": -0.86}, "gap_eV": {"r²SCAN+rVV10": 2.82, "HSE06-D3(BJ)": 3.42}, "band_edges_from_the_vacuum_eV": {"r²SCAN+rVV10": {"highest_filled": -6.31, "lowest_empty": -3.49}, "HSE06-D3(BJ)": {"highest_filled": -6.71, "lowest_empty": -3.29}}, "dipole_e_Å": -1.14}, {"state": "the leaving gas", "is": "an atom of F", "bonded_neighbours_Å": {"F121": "none"}, "bader_charges_e": {"F121": 0.0}, "moments_muB": {"molecule": 1.0, "F121": 1.0}}]}, "structures": {"about": "Positions in Å of the reacting groups and the atoms that hold them, with the vacuum along +z. The minima and saddles are r²SCAN+rVV10's. The slab is periodic in its plane, so two bonded atoms may be printed a cell apart.", "the path's start": "C73 -0.90 4.62 14.71; C82 -3.57 3.07 14.71; C83 -3.57 6.16 14.71; Si85 -2.68 4.62 15.15; H114 -8.01 4.62 16.78; F120 -2.80 4.61 18.57; F121 -3.53 4.84 20.58", "the path's end": "C73 -0.89 4.61 14.66; C82 -3.55 3.08 14.65; C83 -3.55 6.15 14.65; Si85 -2.66 4.61 15.23; H114 -7.70 4.67 17.62; F120 -2.66 4.61 16.84; F121 -7.37 4.75 18.50"}, "notes_on_the_results": {"doubts": ["It ends on a hexagonally stacked bilayer, which is one of this polytype's two sorts of terrace.", "By the path's end, H114–F121 formed, and Si91–H114 parted too. The equation doesn't show that, and the energies include it."]}, "run_times": ["r²SCAN+rVV10 relaxation in VASP, with the learned potential PET-MAD choosing the steps, 6 runs (119 to 121 atoms): 286 to 15,000 s each on 32 vCPUs (AMD EPYC).", "r²SCAN+rVV10 single point in VASP, after a rough start in RPBE, 8 runs (119 to 121 atoms): 254 to 1,775 s each on 32 vCPUs (AMD EPYC, Intel Xeon).", "search for the step's paths with the learned potential PET-MAD and D3(BJ) (121 atoms): 805 s on 16 vCPUs (AMD EPYC).", "starts for a second search with the learned potential PET-MAD and D3(BJ) (121 atoms): 475 s on 8 vCPUs (AMD EPYC).", "searches for saddles and their ends with a learned potential, and not DFT (121 atoms): 32 s on one shared H100.", "r²SCAN+rVV10 relaxation of a molecule in VASP, with the learned potential PET-MAD choosing the steps, 2 runs (1 to 2 atoms): 123 to 161 s each on 8 vCPUs (AMD EPYC).", "r²SCAN+rVV10 single point of a molecule in VASP, after a rough start in RPBE, 2 runs (1 to 2 atoms): 95 to 310 s each on 8 vCPUs (AMD EPYC).", "r²SCAN+rVV10 search for saddles and their ends in VASP, with the learned potential PET-MAD choosing the steps (121 atoms): 23,761 s on 32 vCPUs (AMD EPYC).", "search for the lowest product with the learned potential PET-MAD and D3(BJ) (121 atoms): 153 s on 16 vCPUs (AMD EPYC).", "first guesses at the step's saddles with the learned potential PET-MAD and D3(BJ) (121 atoms): 423 s on 16 vCPUs (AMD EPYC).", "relaxations with a learned potential, and not DFT (120 atoms): 5 s on one shared H100.", "checks of the proposed structures with the learned potential PET-MAD and D3(BJ) (121 atoms): 32 s on 8 vCPUs (AMD EPYC).", "rev-vdW-DF2 single point of a molecule in VASP, after a rough start in RPBE, 2 runs (1 to 2 atoms): 82 to 134 s each on 8 vCPUs (AMD EPYC).", "RPBE single point of a molecule in VASP, after a rough start in RPBE, 2 runs (1 to 2 atoms): 48 to 74 s each on 8 vCPUs (AMD EPYC).", "HSE06-D3(BJ) single point of a molecule in VASP, after a rough start in RPBE, 2 runs (1 to 2 atoms): 30 to 70 s each on 8 vCPUs (AMD EPYC).", "rev-vdW-DF2 single point in VASP, after a rough start in RPBE, 3 runs (119 to 121 atoms): 228 to 586 s each on 16 vCPUs (AMD EPYC, Intel Xeon).", "RPBE single point in VASP, after a rough start in RPBE, 3 runs (119 to 121 atoms): 227 to 350 s each on 16 vCPUs (AMD EPYC, Intel Xeon).", "HSE06-D3(BJ) single point in VASP, after a rough start in RPBE, 3 runs (119 to 121 atoms): 194 to 664 s each on 32 vCPUs (AMD EPYC, Intel Xeon).", "r²SCAN+rVV10 force constants by finite differences in VASP, 3 runs (119 to 121 atoms): 1,842 to 3,215 s each on 32 vCPUs (AMD EPYC).", "r²SCAN+rVV10 force constants by finite differences in VASP, 2 runs (1 to 2 atoms): 323 to 481 s each on 8 vCPUs (AMD EPYC)."]}